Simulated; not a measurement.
{"formula": "Cu2MnCl5", "space_group": "Cm", "property": "orbital make-up of the electronic states", "method": {"name": "r²SCAN+U+rVV10 (U = 1.7 eV on Mn), with Löwdin's projections of the states", "program": "our DFT code", "known_error": "In our tests on eleven compounds of Cr to Ni, VASP's U, which acts on other orbitals than our DFT code's, gave the d states 1 to 9 points more of the valence edge, in one made the lowest empty state another band's, and moved the d states' centre up by up to 0.4 eV and the anion's p down by up to 0.6 in the five where those were compared, while another choice of orbitals often changes a share by 10 to 60% of itself."}, "notes": ["Our DFT code projects the states on free atoms' orbitals, made orthogonal by Löwdin's method, and our own script averages over energy, so counts and shares are approximate.", "A shell's centre is the mean energy of the middle 80% of its filled states, over all its element's atoms, and its marks are the means around their 10% and 90% points. Its count includes its share of the bonds, so a formally empty shell has one too.", "Energies are from the Fermi level, and states are counted down to −12 eV, or −17 for Cl 3p. A shell may have gaps between its marks, so its centre is a mean and needn't be a level. Weight in a distant band can pull a mark far out, and the centre too.", "The U lowers the filled states of the shell that it acts on and raises the empty ones, so these figures depend on its size.", "Densities of states are of both spins, and are converged to about 5%, except beside narrow peaks and in dips. Those at the Fermi level are averaged over about 0.1 eV, so beside a steep edge they take in its tail.", "The rest of the states lies in shells that aren't named, such as most elements' outer s, or in no orbital, as between the atoms. Most metals' empty p shells aren't projected on, so their neighbours' counts and shares take in part of that weight.", "The remaining notes are on the crystal's structure and ground state.", "r²SCAN binds monovalent Cu in halides too weakly against divalent Cu and the metal, by 0.3 to 0.5 eV for each Cu atom in our tests against measurement. So it makes the real CuCl, CuBr and CuI unstable, and halides with less Cu too stable.", "r²SCAN+U+rVV10 can choose the wrong magnetic order, or give one to a crystal that really has none."], "caution": "The crystal's structure or ground state is in some doubt; see the notes after the results.", "values": {"filled_shells": {"Cu 3d": {"electrons_per_atom": 9.6, "centre_eV": -1.78, "lower_mark_eV": -3.8, "upper_mark_eV": -0.8}, "Mn 3d": {"electrons_per_atom": 5.2, "centre_eV": -3.5, "lower_mark_eV": -5.1, "upper_mark_eV": -1.4}, "Cl 3p": {"electrons_per_atom": 5.6, "centre_eV": -3.54, "lower_mark_eV": -5.4, "upper_mark_eV": -1.2}}, "states_at_the_fermi_level_per_eV_per_atom": 0.034, "mean_states_per_eV_per_atom_in_ranges_from_the_fermi_level": {"−1.5 to 0 eV": 1.0, "−0.3 to 0 eV": 0.18, "0 to 0.3 eV": 0.15, "0 to 1.5 eV": 0.083}, "shares_at_the_fermi_level_percent": {"Cu 3d": 66, "Cl 3p": 30, "the rest": 4}, "states_at_the_fermi_level_per_eV_per_atom_of_its_element": {"Cu 3d": 0.091, "Mn 3d": 0.001, "Cl 3p": 0.016}}, "structure": {"cell": {"a": 10.159, "b": 7.816, "c": 5.901, "beta": 128.69}, "sites": [["Cu", "4b", 0, 0.2256, 0], ["Mn", "2a", 0.2031, 0, 0.613], ["Cl", "2a", 0.1726, 0, 0.9808], ["Cl", "2a", 0.517, 0, 0.8745], ["Cl", "2a", 0.9139, 0, 0.1437], ["Cl", "4b", 0.2287, 0.2919, 0.5105]], "relaxed_in": "r²SCAN+U+rVV10 (U = 1.7 eV on Mn)", "starting_structure": "a calculated one from the Alexandria database"}, "ground_state": {"method": "r²SCAN+U+rVV10", "program": "our DFT code", "energy_above_hull_meV_per_atom": 104, "magnetic_order": "antiferromagnetic", "kind_of_order_is_decided_in_this_method": false}, "notes_on_the_results": {"notes": ["Within 1.5 eV of the Fermi level the density of states, per eV and atom and averaged over about 0.1 eV, is highest (2.07) at the lower end of that range. Within 1.5 eV of the Fermi level it is lowest (0.000) at the upper end of that range.", "The remaining notes are on the crystal's structure and ground state.", "The crystal's relaxation moved far from the starting structure.", "The magnetic order is undecided, since the lowest states are too close to rank with confidence.", "The electrons with a U may settle in several states, and this is the lowest that a search found in this cell.", "The crystal comes out as a metal with its U, which suits insulators: a U favours moments, and an order of charges or orbitals that would open a gap can be missed."]}, "run_times": {"this_property": ["Our DFT code, r²SCAN+U+rVV10 single point with density of states (16 atoms, 144 k-points, 847-point k-mesh for the density of states, spin-polarised): 3.9 min on 16 vCPUs (Intel Xeon)."]}}